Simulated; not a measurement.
{"formula": "BaAuSe3", "space_group": "P2_1/m", "property": "electric field gradients and quadrupole couplings", "method": {"name": "r²SCAN+rVV10", "program": "dft", "known_error": "These runs use's own PAW data, which differ from the ground state's."}, "notes": ["The gradients are for atoms at rest. Vzz is the tensor's principal value of largest size. A coupling is the size of eQVzz/h, for the isotope's tabulated quadrupole moment Q (Stone, IAEA, INDC(NDS)-0833, 2021). A site's number counts its element's sites in the structure's order.", "Spin–orbit coupling is left out, which can move the gradients at and beside Au. In our tests it moved some heavy elements' by next to nothing, and Bi's in Bi₂Se₃ by over half."], "caution": "Some of these results are doubtful; see the notes after them.", "values": {"sites": {"Ba": {"Vzz_1e21_V_per_m2": 3.74, "asymmetry": 0.27, "isotope": "137Ba", "quadrupole_coupling_size_MHz": 21.3, "highest_NQR_line_MHz": 10.8}, "Au": {"Vzz_1e21_V_per_m2": -28.1, "asymmetry": 0.81, "Vzz_axis": "towards a neighbouring Se", "isotope": "197Au", "quadrupole_coupling_size_MHz": 372, "highest_NQR_line_MHz": 205}, "Se1": {"Vzz_1e21_V_per_m2": 60.1, "asymmetry": 0.17}, "Se2": {"Vzz_1e21_V_per_m2": -33.6, "asymmetry": 0.62}, "Se3": {"Vzz_1e21_V_per_m2": -47.0, "asymmetry": 0.81}}}, "structure": {"cell": {"a": 5.416, "b": 5.429, "c": 10.54, "beta": 100.2}, "sites": [["Ba", "2e", -0.0036, 0.25, 0.2763], ["Au", "2e", 0.5805, 0.25, 0.887], ["Se", "2e", 0.1975, 0.25, 0.5974], ["Se", "2e", 0.4289, 0.25, 0.0935], ["Se", "2e", 0.644, 0.25, 0.6604]], "relaxed_in": "r²SCAN+rVV10", "starting_structure": "a calculated one from the Alexandria database"}, "ground_state": {"method": "r²SCAN+rVV10", "program": "dft", "energy_above_hull_meV_per_atom": 112, "magnetic_order": "none"}, "notes_on_the_results": {"notes": ["By Löwdin's projections in the DFT code, Au's d orbitals hold 9.58 electrons, and dxy + dx²−y² − (dxz + dyz)/2 − dz² is +0.20, with z along the axis of Vzz. These counts move charge from anions to cations, so they compare only between sites with like neighbours, and to about 0.03 electron. A positive imbalance makes Vzz more positive, but uneven p orbitals, which aren't counted, often outweigh it.", "The gradient at Au is less sure than the known error says. Those of linear gold(I) were 11 to 38% too small, and those of square-planar gold(III) up to 1.9 mm/s off, most of all where the measured one is near zero.", "At Ba, Se1, Se2 and Se3, a coarser mesh of k-points may change the gradient by up to a quarter, or by 0.04 × 10²¹ V/m² where it is small.", "Where the asymmetry is near 1, Vzz's sign and axis say little."]}, "run_times": {"this_property": ["r²SCAN+rVV10 single point with electric field gradients (10 atoms, 1,352 k-points): 73 s on 16 vCPUs (Intel Xeon).", "r²SCAN+rVV10 single point with electric field gradients on a coarser k-mesh as a check (10 atoms, 600 k-points): 3.5 min on 4 vCPUs (Intel Xeon).", "r²SCAN+rVV10 single point (10 atoms, 320 k-points): 25 s on 16 vCPUs (AMD EPYC).", "Together these used 40 vCPU-minutes."]}}